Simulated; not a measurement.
{"formula": "Cu3Ga3Te4Se2", "space_group": "Cc", "property": "Bader charges", "method": {"name": "r²SCAN+rVV10, with Bader's analysis of the density", "program": "our DFT code", "known_error": "In our tests on over 100 crystals, our DFT code's and VASP's mean charges of an element differed by 0.01 e in the median, and by about 0.3 e at most, in perchlorates, where our DFT code's match a calculation with all the electrons."}, "notes": ["Sites are numbered by element in the order of the structure's list, and are given only where an element's atoms differ by 0.05 e or more.", "A Bader charge is not an oxidation state: in a salt it's usually smaller, and in an alloy it also counts how the atoms share the space.", "Our own script averages the atoms' charges, and gives any maximum of the density on a bond between two like atoms of a non-metal or metalloid to those atoms.", "The values leave out spin–orbit coupling.", "The remaining notes are on the crystal's structure and ground state.", "r²SCAN+rVV10 puts Cu's and Ag's filled d levels too high, so such a compound's gap is typically 0.6 to 1.1 eV too narrow, and can close.", "With spin–orbit coupling a gap in r²SCAN+rVV10 is usually too narrow, so it needn't be nearer the real one than the gap without."], "caution": "The crystal's structure or ground state is in some doubt; see the notes after the results.", "structure": {"cell": {"a": 20.266, "b": 8.293, "c": 7.149, "beta": 90.26}, "sites": [["Cu", "4a", 0, 0.1137, 0], ["Cu", "4a", 0.1652, 0.3595, 0.1943], ["Cu", "4a", 0.3195, 0.1232, 0.3523], ["Ga", "4a", 0.1593, 0.1178, 0.674], ["Ga", "4a", 0.3293, 0.3744, 0.8457], ["Ga", "4a", 0.4973, 0.1343, 0.029], ["Te", "4a", 0.0397, 0.3639, 0.1823], ["Te", "4a", 0.2006, 0.3774, 0.852], ["Te", "4a", 0.3676, 0.1191, 0.0253], ["Te", "4a", 0.3738, 0.3661, 0.5049], ["Se", "4a", 0.038, 0.1164, 0.6791], ["Se", "4a", 0.2011, 0.1178, 0.3504]], "relaxed_in": "r²SCAN+rVV10", "starting_structure": "a calculated one from the Alexandria database"}, "values": {"mean_charges_e": {"Cu": 0.28, "Ga": 0.8, "Te": -0.44, "Se": -0.73}, "charges_of_unlike_sites_e": {"Cu1": 0.32, "Cu2": 0.26, "Cu3": 0.26, "Ga1": 0.95, "Ga2": 0.67, "Ga3": 0.77}, "mean_basin_volumes_Å3": {"Cu": 16.3, "Ga": 17.0, "Te": 35.5, "Se": 29.4}}, "ground_state": {"method": "r²SCAN+rVV10", "program": "our DFT code", "energy_above_hull_meV_per_atom": 17, "magnetic_order": "none"}, "notes_on_the_results": {"notes": ["The remaining notes are on the crystal's structure and ground state.", "The ground state's band edges weren't searched for again with spin–orbit coupling, so its gap with that may be too wide."]}, "run_times": {"this_property": ["Our DFT code, r²SCAN+rVV10 single point with Bader charges (24 atoms, 75 k-points): 79 s on 16 vCPUs (AMD EPYC)."]}}